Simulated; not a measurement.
{"formula": "Pd8GaSn2", "space_group": "Immm", "property": "relaxed structure and formation energy", "method": {"name": "r²SCAN", "program": "dft", "known_error": "On alloys and other crystals with few anions or none in our tests, it missed measured formation enthalpies by 0.05 eV per atom and volumes by 1.5% on average. Its competing phases and elements may have used any of our builds. Put on one zero, their energies agreed within 0.13 meV per atom in nine of ten, but about one magnetic run in fifty ended in another state."}, "notes": ["A learned potential took the relaxation's first steps, and DFT finished it. No distortion of lower symmetry was looked for, except any that an order of spins or orbitals brings, so the crystal may be unstable against one.", "The values with spin–orbit coupling rest on a further run, with no atom moved. All the others leave it out.", "The hull is built from a list of measured and predicted phases of these elements, in the same method. Most of those were relaxed by a learned potential and then loosely by DFT, which in a few left the potential's cell as it was.", "In our tests the cohesive energies of 22 transition metals missed by 0.4 eV per atom on average, and a compound carries its elements' errors in proportion.", "The states at the Fermi level are averaged over about 0.1 eV.", "A label such as Pd1 counts that element's sites, in the structure's order.", "The formation energy is relative to fcc Pd (ferromagnetic in r²SCAN, unlike the real metal; the moments lower that metal by about 10 meV per Pd atom), α-Ga and grey Sn.", "Our list of phases has no other structure of this formula, so none was compared.", "r²SCAN puts grey tin, the reference for Sn, about 0.1 eV per atom too far below white tin, the metal (against the real difference in Mehl et al., arXiv:2010.07168). So a metal's formation energy can be about 0.1 eV too high for each Sn atom, as our fit to measured intermetallics also finds, with a wide scatter. That changes its energy above the hull only where elemental Sn is a competing phase."], "values": {"formation_energy_eV_per_atom": -0.479, "energy_above_hull_meV_per_atom": 60, "cohesive_energy_eV_per_atom": 4.31, "band_gap_eV": 0.0, "states_at_fermi_level_per_eV_per_atom": 0.29, "unenhanced_sommerfeld_coefficient_mJ_per_K2_per_mol_of_atoms": 0.69, "density_g_per_cm3": 10.75, "volume_Å3_per_atom": 16.26, "magnetic_order": "none", "formation_energy_with_spin_orbit_eV_per_atom": -0.474, "band_gap_with_spin_orbit_eV": 0.0, "states_at_fermi_level_with_spin_orbit_per_eV_per_atom": 0.3, "dimensions_of_bonding": 3, "is_polar": false, "nearest_neighbours_Å": {"Pd–Sn": 2.64, "Pd–Ga": 2.65}, "neighbours": {"Pd1": "2 Sn at 2.64 Å, 7 Pd (2 at 2.75, 4 at 2.79 and 1 at 2.99 Å) and 2 Ga at 3.00 Å", "Pd2": "2 Ga at 2.65 Å, 8 Pd (2 at 2.75, 4 at 2.84 and 2 at 2.93 Å) and 2 Sn at 2.91 Å", "Pd3": "3 Sn (1 at 2.68 and 2 at 2.71 Å), 1 Ga at 2.70 Å and 8 Pd (7 at 2.79 to 2.99 and 1 at 3.46 Å)", "Ga": "12 Pd (4 at 2.65, 4 at 2.70 and 4 at 3.00 Å) [cuboctahedron]", "Sn": "10 Pd at 2.64 to 2.91 Å"}, "shortest_distances_of_other_pairs_Å": {"Ga–Sn": 3.72}, "lowest_mixture_of_other_formulas": [{"formula": "Pd3Sn", "space_group": "Pm-3m", "share_of_atoms": 0.727, "formation_energy_eV_per_atom": -0.5, "structure_is_from": "the Materials Project"}, {"formula": "Pd2Ga", "space_group": "Pnma", "share_of_atoms": 0.273, "formation_energy_eV_per_atom": -0.645, "structure_is_from": "the Materials Project"}], "energy_above_that_mixture_meV_per_atom": 60}, "structure": {"cell": {"a": 4.126, "b": 7.349, "c": 11.8}, "sites": [["Pd", "4g", 0, 0.2964, 0], ["Pd", "4i", 0, 0, 0.1416], ["Pd", "8l", 0, 0.2355, 0.3415], ["Ga", "2b", 0, 0.5, 0.5], ["Sn", "4j", 0.5, 0, 0.3153]], "relaxed_in": "r²SCAN", "before_relaxation": {"source": "a calculated one from the Alexandria database", "space_group": "Immm", "cell": {"a": 4.168, "b": 7.37, "c": 11.977}, "sites": [["Pd", "4g", 0, 0.2897, 0], ["Pd", "4i", 0, 0, 0.1475], ["Pd", "8l", 0, 0.2377, 0.3416], ["Ga", "2b", 0, 0.5, 0.5], ["Sn", "4j", 0.5, 0, 0.3183]]}}, "notes_on_the_results": {"notes": ["No lower state came from starting with parallel spins."]}, "run_times": {"relaxation_and_ground_state": ["The learned potential PET-MAD, first guess at the structure, which DFT may not use (11 atoms): 9 s on 4 vCPUs (AMD EPYC).", "r²SCAN single point, 5 runs (11 atoms): from 19 s (189 k-points, light settings) to 46 s (540 k-points) on 4 vCPUs (Intel Xeon), summing to 2.5 min.", "r²SCAN relaxation, 2 runs (11 atoms): 19 s (540 k-points, 4 steps) and 29 s (288 k-points, 7 steps) on 16 vCPUs (Intel Xeon).", "r²SCAN single point with band energies (11 atoms, 288 k-points, bands at 192 k-points): 27 s on 16 vCPUs (Intel Xeon).", "r²SCAN single point with density of states (11 atoms, 128 k-points, 1,024-point k-mesh for the density of states): 26 s on 16 vCPUs (Intel Xeon).", "r²SCAN+SOC single point with density of states (11 atoms, 128 k-points, 1,024-point k-mesh for the density of states): 39 s on 16 vCPUs (Intel Xeon).", "Together these used 48 vCPU-minutes."]}}